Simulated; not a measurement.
{"formula": "TiIr5", "space_group": "Cmmm", "property": "Bader charges", "method": {"name": "r²SCAN, with Bader's analysis of the density", "program": "our DFT code", "known_error": "In our tests on over 100 crystals, our DFT code's and VASP's mean charges of an element differed by 0.01 e in the median, and by about 0.3 e at most, in perchlorates, where our DFT code's match a calculation with all the electrons."}, "notes": ["Sites are numbered by element in the order of the structure's list, and are given only where an element's atoms differ by 0.05 e or more.", "A Bader charge is not an oxidation state: in a salt it's usually smaller, and in an alloy it also counts how the atoms share the space.", "Our own script averages the atoms' charges, and gives any maximum of the density on a bond between two like atoms of a non-metal or metalloid to those atoms.", "Electrons between the atoms, as in an electride, count as an atom's unless the density has a maximum there.", "The values leave out spin–orbit coupling."], "values": {"mean_charges_e": {"Ti": 1.63, "Ir": -0.33}, "charges_of_unlike_sites_e": {"Ir1": -0.45, "Ir2": -0.28, "Ir3": -0.31}, "mean_basin_volumes_Å3": {"Ti": 8.2, "Ir": 15.5}}, "structure": {"cell": {"a": 3.841, "b": 11.603, "c": 3.844}, "sites": [["Ti", "2a", 0, 0, 0], ["Ir", "2c", 0.5, 0, 0.5], ["Ir", "4i", 0, 0.3358, 0], ["Ir", "4j", 0, 0.1677, 0.5]], "relaxed_in": "r²SCAN", "starting_structure": "a calculated one from the Alexandria database"}, "ground_state": {"method": "r²SCAN", "program": "our DFT code", "energy_above_hull_meV_per_atom": 40, "magnetic_order": "none"}, "run_times": {"this_property": ["Our DFT code, r²SCAN single point with Bader charges (6 atoms, 972 k-points): 20 s on 4 vCPUs (AMD EPYC)."]}}